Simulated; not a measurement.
{"formula": "BiMgVO5", "space_group": "P2_1/c", "property": "effective masses", "method": {"name": "r²SCAN without spin–orbit coupling or phonons, as the bare bands' conductivity masses, averaged over each edge's carriers at 300 K", "program": "The DFT code and BoltzTraP2 26.3.1"}, "notes": ["A carrier's mass is the harmonic mean over directions.", "The distance to the next band is the least at one k-point, among the states within 0.1 eV of the edge.", "Spin–orbit coupling on its heavy atoms can change the masses markedly.", "Coordinates of k are in the reciprocal axes of the conventional cell.", "The remaining notes are on the crystal's structure and ground state.", "With spin–orbit coupling a gap in r²SCAN is usually too narrow, so it needn't be nearer the real one than the gap without."], "caution": "Some of these results are doubtful; see the notes after them.", "structure": {"cell": {"a": 5.31, "b": 11.605, "c": 7.847, "beta": 113.03}, "sites": [["Bi", "4e", 0.0656, 0.0947, 0.1796], ["Mg", "4e", 0.4491, 0.079, 0.8236], ["V", "4e", 0.1897, 0.6492, 0.9732], ["O", "4e", 0.1493, 0.1729, 0.6311], ["O", "4e", 0.2373, 0.0261, 0.9837], ["O", "4e", 0.2569, 0.5731, 0.1741], ["O", "4e", 0.2958, 0.5699, 0.8261], ["O", "4e", 0.3261, 0.7145, 0.5155]], "relaxed_in": "r²SCAN", "starting_structure": "a calculated one from the Materials Project"}, "values": {"electron_mass_mₑ": 4.8, "electron_masses_by_direction_mₑ": {"along b": 2.5, "at 6° from c": 7.1, "at 6° from the normal to the bc plane": 14}, "electron_density_of_states_mass_mₑ": 8.6, "effective_density_of_conduction_states_at_300_K_per_cm3": 6.3e+20, "conduction_bottom_at": "near k = (0.39, 0, −0.1)", "distance_to_the_next_conduction_band_eV": 0.0, "hole_mass_mₑ": 4.5, "hole_masses_by_direction_mₑ": {"at 3° from c": 3.0, "along b": 3.8, "at 3° from the normal to the bc plane": 15}, "hole_density_of_states_mass_mₑ": 9.6, "effective_density_of_valence_states_at_300_K_per_cm3": 7.4e+20, "valence_top_at": "near k = (0.39, 0, −0.53)", "distance_to_the_next_valence_band_eV": 0.0}, "ground_state": {"method": "r²SCAN", "program": "dft", "energy_above_hull_meV_per_atom": 0, "magnetic_order": "none"}, "notes_on_the_results": {"notes": ["HSE06 puts the conduction bottom near k = (0.09, 0, −0.32), so the electrons' masses may differ from these.", "HSE06 puts the valence top at zone-boundary point k = (0.5, 0, −0.5), so the holes' masses may differ from these.", "The remaining notes are on the crystal's structure and ground state.", "Learned potentials relaxed some other structures of this formula and put them higher, and DFT didn't calculate them, so one may still be lower.", "The ground state's band edges weren't searched for again with spin–orbit coupling, so its gap with that may be too wide.", "Without spin–orbit coupling, a wide gap in r²SCAN of an oxide of Bi is typically within about 10% of the measured edge of absorption."], "on_the_method": {"known_error": "We have no test on bands as narrow as its electrons' and holes', whose masses depend strongly on the functional, and whose real carriers often hop as small polarons."}}, "run_times": {"this_property": ["r²SCAN single point with band energies, 6 runs (32 atoms, 24 k-points): from 13 s (bands at 44 k-points) to 64 s (bands at 320 k-points) on 16 vCPUs, summing to 4.1 min.", "r²SCAN single point with band energies (32 atoms, 24 k-points, bands at 2 k-points): 19 s on 4 vCPUs (AMD EPYC).", "BoltzTraP2, band interpolation and Boltzmann transport (32 atoms, 14 bands, 698 irreducible k-points): 25 s on 4 vCPUs (AMD EPYC).", "Together these used 68 vCPU-minutes."]}}